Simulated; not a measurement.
{"material": "amorphous Zr₇₇Al₁₂Ti₁₁ oxide", "family": "amorphous high-κ oxides", "design": {"base": "Zr", "second": "Ti", "second_percent": 11, "third": "Al", "third_percent": 12, "fourth": null, "fourth_percent": 0, "nitrogen": 0}, "nominal_atomic_percent": {"Al": 4.08, "O": 65.99, "Ti": 3.74, "Zr": 26.19}, "method": "One cell of this glass, which learned potentials quenched from the melt and DFT then relaxed. One cell's values scatter about the glass's. Springs kept the hot anions from pairing. So fast a quench leaves more disorder than a real glass has, and the composition may really crystallise or unmix. VASP then calculated the cells in r²SCAN+rVV10 at one k-point, without spin. A learned potential proposes how the ions follow a strain or a field, and directions in which it slides are pinned. That can leave one cell's modulus a fifth too high. The moduli are Voigt's averages, an upper bound. Neighbours are counted within 1.32 times the cation's usual distance to its three nearest anions, and their means are over the cations. The mean bond length averages each kind of bond's median. The formation energy is from the elements' crystals and molecules, with no correction. The electrons' responses are plain r²SCAN's. The spectrum is of independent electrons on a finer mesh, with the empty bands raised by HSE06's shift. Tauc's line is fitted where α is 30,000 to 200,000 per cm, and no gap is given where it ends well below the cells' lowest transitions. The index is at 633 nm, from ε∞ in a finite field, with that spectrum's dispersion.", "check_against_measurements": {"summary": "Against measurements on dense films and bulk glasses of oxides and oxynitrides, this method's mean error, and its root-mean-square error in a change, were: density 1% low and 5% (45 cases); Young's modulus 18% low and 21% (29 cases); index 1% high and 3% (34 cases); dielectric constant κ 3% low and 37% (76 cases); Tauc gap 13% low and 23% (31 cases, and 1 with no value). Over amorphous materials of all sorts, they were 1% high and 2% for 50 bond lengths, and 1% high and 13% for 53 coordination numbers. No formation energy or thermal conductivity was compared.", "properties": {"density": {"bar": "met", "least_change_taken_as_resolved": "12%"}, "Young's modulus": {"bar": "missed, with an error in a change of 21% (23% among films), against a bar of 11% and 64% for predicting no change", "least_change_taken_as_resolved": "26%"}, "refractive index": {"bar": "missed, with an error in a change of 4.1% among films, against a bar of 3.5% and 19% for predicting no change", "least_change_taken_as_resolved": "7%"}, "dielectric constant κ": {"bar": "missed, with an error in a change of 37% (45% among films), against a bar of 15% and 90% for predicting no change", "least_change_taken_as_resolved": "57%"}, "Tauc gap": {"bar": "missed, with an error in a change of 23%, against a bar of 9% and 39% for predicting no change", "least_change_taken_as_resolved": "26%"}, "mean bond length": {"bar": "missed, with an error in a change of 2.7% among films, against a bar of 2% and 22% for predicting no change", "least_change_taken_as_resolved": "4%"}, "mean coordination number": {"bar": "missed, with an error in a change of 13% (15% among films), against a bar of 10% and 69% for predicting no change", "least_change_taken_as_resolved": "17%"}}}, "known_limit": "In the comparison with measurements, five of nine films with much La or Zr had a calculated κ of 1.6 to 1.8 times the measured one, though two of LaLuO₃ had a third too little. So a rise in κ that comes from adding either may not be real.", "atoms_in_the_cell": {"Al": 4, "O": 64, "Ti": 3, "Zr": 26}, "density_g_per_cm3": 5.128, "youngs_modulus_gpa": 167.288, "mean_coordination": 6.333, "mean_bond_length_angstrom": 2.092, "formation_energy_ev_per_atom": -3.585, "static_dielectric_constant": 20.579, "refractive_index": 2.145, "tauc_gap_ev": 4.955, "bulk_modulus_gpa": 150.275, "shear_modulus_gpa": 63.634, "electronic_dielectric_constant": 4.447, "hse06_gap_between_levels_at_gamma_ev": 4.911, "failures": [], "structure_from_the_learned_potential": {"cubic_cell_side_angstrom": 10.577, "positions_angstrom": {"Al": [[0.489, 5.726, 10.249], [4.468, 2.672, 6.776], [10.468, 5.175, 2.39], [6.965, 2.774, 4.279]], "O": [[7.181, 4.206, 8.282], [1.077, 9.893, 9.992], [1.579, 4.515, 2.412], [5.772, 2.236, 5.472], [4.931, 7.626, 3.963], [7.205, 7.375, 7.49], [0.738, 4.693, 7.222], [6.973, 4.281, 3.381], [8.965, 0.773, 0.062], [1.169, 2.599, 4.252], [0.527, 0.554, 5.184], [8.117, 7.366, 10.161], [0.473, 6.604, 1.292], [1.107, 1.72, 9.007], [4.463, 10.11, 2.447], [8.386, 3.656, 5.456], [6.066, 5.696, 0.773], [7.669, 3.411, 0.714], [9.58, 3.477, 2.932], [2.801, 10.116, 4.337], [9.851, 0.913, 2.883], [0.112, 7.97, 6.751], [2.269, 6.799, 7.291], [1.061, 1.642, 1.179], [6.471, 5.909, 5.399], [7.096, 10.315, 1.861], [10.208, 9.049, 4.043], [8.002, 1.327, 7.858], [4.266, 4.587, 3.263], [0.497, 10.281, 7.452], [10.155, 4.44, 0.682], [4.594, 4.471, 6.588], [9.229, 2.85, 9.289], [7.775, 7.844, 4.166], [3.75, 0.513, 10.449], [8.667, 5.927, 2.235], [2.953, 10.425, 7.798], [5.783, 8.733, 10.308], [5.838, 2.022, 2.884], [2.013, 5.064, 9.824], [8.93, 9.418, 8.876], [9.519, 5.546, 9.145], [2.405, 4.768, 5.172], [5.881, 9.654, 7.209], [5.317, 2.716, 0.31], [5.458, 1.68, 7.92], [6.42, 0.47, 9.973], [9.17, 8.981, 1.545], [10.334, 5.74, 4.122], [3.527, 8.384, 9.209], [3.153, 1.887, 2.91], [3.405, 1.67, 5.709], [2.396, 7.185, 4.48], [4.728, 7.181, 6.523], [0.507, 7.51, 9.49], [4.573, 5.741, 8.951], [9.188, 5.941, 6.484], [8.457, 9.813, 5.905], [1.656, 9.508, 2.053], [3.411, 7.365, 1.394], [6.067, 10.093, 4.694], [2.958, 2.899, 7.775], [10.303, 2.282, 6.813], [7.96, 1.275, 4.507]], "Ti": [[1.939, 0.885, 10.362], [10.236, 9.532, 5.749], [2.518, 3.692, 3.559]], "Zr": [[8.18, 5.492, 0.412], [9.371, 4.033, 7.511], [7.773, 9.425, 0.048], [0.388, 8.523, 0.881], [7.028, 2.448, 9.426], [4.731, 10.093, 8.829], [5.999, 5.711, 7.482], [1.767, 8.617, 8.197], [8.331, 9.819, 3.44], [9.08, 7.384, 8.212], [4.446, 0.798, 4.162], [5.398, 0.784, 1.214], [4.609, 7.121, 10.493], [1.4, 0.652, 3.217], [2.731, 4.909, 8.062], [9.644, 2.46, 1.144], [1.746, 1.39, 6.916], [9.809, 2.307, 4.641], [4.099, 5.979, 4.952], [0.842, 6.17, 5.766], [8.217, 5.742, 4.326], [6.254, 8.171, 5.578], [5.656, 4.004, 1.854], [3.269, 8.45, 3.101], [9.767, 0.802, 8.72], [6.843, 0.656, 6.406]]}}, "structure_relaxed_by_dft": {"cubic_cell_side_angstrom": 10.57, "positions_angstrom": {"Al": [[0.5, 5.726, 10.243], [4.468, 2.667, 6.766], [10.459, 5.171, 2.388], [6.963, 2.779, 4.279]], "O": [[7.186, 4.208, 8.317], [1.042, 9.914, 9.984], [1.578, 4.505, 2.409], [5.767, 2.237, 5.466], [4.927, 7.621, 3.961], [7.206, 7.363, 7.49], [0.751, 4.683, 7.221], [6.976, 4.278, 3.373], [8.916, 0.786, 0.055], [1.166, 2.595, 4.249], [0.514, 0.554, 5.178], [8.126, 7.366, 10.157], [0.46, 6.601, 1.291], [1.124, 1.72, 8.994], [4.443, 10.102, 2.447], [8.369, 3.642, 5.456], [6.065, 5.69, 0.765], [7.669, 3.406, 0.723], [9.588, 3.485, 2.939], [2.794, 10.121, 4.341], [9.829, 0.916, 2.873], [0.109, 7.968, 6.757], [2.275, 6.79, 7.279], [1.047, 1.649, 1.182], [6.463, 5.902, 5.392], [7.068, 10.293, 1.861], [10.212, 9.046, 4.036], [8.01, 1.335, 7.854], [4.273, 4.575, 3.28], [0.495, 10.274, 7.443], [10.155, 4.435, 0.678], [4.591, 4.46, 6.583], [9.246, 2.844, 9.298], [7.78, 7.841, 4.169], [3.739, 0.51, 10.435], [8.655, 5.916, 2.224], [2.961, 10.404, 7.754], [5.772, 8.715, 10.298], [5.842, 2.018, 2.883], [2.039, 5.084, 9.829], [8.919, 9.415, 8.864], [9.529, 5.543, 9.139], [2.398, 4.766, 5.164], [5.901, 9.64, 7.22], [5.32, 2.708, 0.303], [5.453, 1.659, 7.903], [6.401, 0.457, 9.962], [9.164, 8.99, 1.546], [10.329, 5.743, 4.112], [3.511, 8.382, 9.212], [3.148, 1.883, 2.89], [3.391, 1.7, 5.682], [2.378, 7.188, 4.486], [4.731, 7.172, 6.526], [0.522, 7.506, 9.489], [4.58, 5.739, 8.931], [9.193, 5.934, 6.478], [8.447, 9.795, 5.905], [1.652, 9.508, 2.052], [3.392, 7.357, 1.401], [6.048, 10.092, 4.7], [2.968, 2.89, 7.778], [10.306, 2.283, 6.811], [7.949, 1.27, 4.501]], "Ti": [[1.935, 0.896, 10.363], [10.222, 9.523, 5.744], [2.516, 3.687, 3.564]], "Zr": [[8.175, 5.486, 0.391], [9.378, 4.031, 7.517], [7.758, 9.419, 0.039], [0.387, 8.522, 0.879], [7.036, 2.433, 9.434], [4.729, 10.081, 8.819], [6.011, 5.696, 7.468], [1.768, 8.612, 8.184], [8.326, 9.821, 3.418], [9.076, 7.387, 8.204], [4.445, 0.807, 4.161], [5.378, 0.775, 1.215], [4.593, 7.102, 10.487], [1.393, 0.652, 3.218], [2.742, 4.902, 8.059], [9.628, 2.458, 1.151], [1.748, 1.389, 6.909], [9.797, 2.305, 4.646], [4.098, 5.978, 4.951], [0.838, 6.171, 5.763], [8.212, 5.75, 4.314], [6.248, 8.169, 5.576], [5.656, 3.999, 1.855], [3.26, 8.446, 3.108], [9.775, 0.8, 8.721], [6.843, 0.658, 6.408]]}}, "run_times": ["melt and quench on the learned potential PET-MAD-S 1.6 (with VASP's single points, to correct its pressure), 6 runs (97 to 100 atoms): 4,218 to 11,556 s each on 4 vCPUs (AMD EPYC, Intel Xeon).", "r²SCAN+rVV10 relaxation in VASP, 6 runs (97 to 100 atoms): 333 to 1,031 s each on 16 vCPUs (AMD EPYC, Intel Xeon).", "r²SCAN response to a field in VASP, 4 runs (97 to 100 atoms): 1,311 to 2,063 s each on 16 vCPUs (AMD EPYC).", "r²SCAN+rVV10 force constants in VASP, 4 runs (97 to 100 atoms): 456 to 852 s each on 16 vCPUs (AMD EPYC, Intel Xeon).", "r²SCAN+rVV10 elastic constants in VASP, 6 runs (97 to 100 atoms): 787 to 1,292 s each on 16 vCPUs (AMD EPYC, Intel Xeon).", "HSE06 levels in VASP, 4 runs (97 to 100 atoms): 191 to 295 s each on 16 vCPUs (AMD EPYC, Intel Xeon).", "r²SCAN optical spectrum in VASP, 4 runs (97 to 100 atoms): 768 to 1,316 s each on 16 vCPUs (AMD EPYC)."]}